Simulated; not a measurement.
{"formula": "NbN", "space_group": "I4_1md", "property": "electric field gradients and quadrupole couplings", "method": {"name": "r²SCAN", "program": "dft", "known_error": "In our tests on 74 crystals, 83 quadrupole couplings of various elements lay typically 10% from the measured ones, and within 25% four times in five, though small ones can be far off."}, "notes": ["The gradients are for atoms at rest. Vzz is the tensor's principal value of largest size. A coupling is the size of eQVzz/h, for the isotope's tabulated quadrupole moment Q (Stone, IAEA, INDC(NDS)-0833, 2021)."], "caution": "The crystal's structure or ground state is in some doubt; see the notes after the results.", "structure": {"cell": {"a": 2.904, "c": 10.308}, "sites": [["Nb", "4a", 0, 0, 0], ["N", "4a", 0, 0, 0.4184]], "relaxed_in": "r²SCAN", "starting_structure": "a calculated one from the Alexandria database"}, "values": {"sites": {"Nb": {"Vzz_1e21_V_per_m2": -3.87, "asymmetry": 0.42, "Vzz_axis": "at right angles to c", "isotope": "93Nb", "quadrupole_coupling_size_MHz": 30.0, "highest_NQR_line_MHz": 4.92}, "N": {"Vzz_1e21_V_per_m2": -1.09, "asymmetry": 0.44, "isotope": "14N", "quadrupole_coupling_size_MHz": 0.538, "highest_NQR_line_MHz": 0.463}}}, "ground_state": {"method": "r²SCAN", "program": "dft", "energy_above_hull_meV_per_atom": 40, "magnetic_order": "none"}, "notes_on_the_results": {"notes": ["By Löwdin's projections, Nb's d orbitals hold 3.89 electrons, and dxy + dx²−y² − (dxz + dyz)/2 − dz² is −0.06, with z along the axis of Vzz. These counts move charge from anions to cations, so they compare only between sites with like neighbours, and to about 0.03 electron. A positive imbalance makes Vzz more positive, but uneven p orbitals, which aren't counted, often outweigh it.", "The remaining notes are on the crystal's structure and ground state.", "The crystal lies 40 meV per atom above another structure of this formula, one built by analogy with a form of TaN, in space group P-62m.", "Another structure of this formula, one from the Materials Project in space group P-6m2, lies 34 meV per atom below the crystal.", "At its size, the gap in r²SCAN is typically 20 to 40% too narrow, by our tests, and can be under half the real one."]}, "run_times": {"this_property": ["r²SCAN single point with electric field gradients (4 atoms, 972 k-points): 5 s on 4 vCPUs (AMD EPYC).", "r²SCAN single point (4 atoms, 972 k-points): 6 s on 4 vCPUs (AMD EPYC).", "Together these used 44 vCPU-seconds."]}}